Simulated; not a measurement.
{"material": "amorphous Sc₀.₇Si₀.₃O₁.₆₅ on 4H-SiC", "family": "amorphous insulators on GaN and silicon carbide", "design": {"channel": "4H-SiC", "host": "Sc", "guest": "Si", "share": 0.3, "nitrogen": 0}, "what": "one periodic stack of amorphous Sc₀.₇Si₀.₃O₁.₆₅ and 4H-SiC(0001), with two interfaces", "formula": "Sc28C120H24O78Si132", "method": "Quenched from the melt with the learned potential PET-MAD, and partly relaxed in r²SCAN with the channel's inner planes held. The barriers use this stack's line-up, HSE06 edges for the channel, and dielectric-dependent PBE0 edges for the vibrating glass. The channel is two mirrored halves, whose backs are capped with hydrogen and face each other across a gap.", "check_against_measurements": {"summary": "Barriers for holes were compared with 18 photoemission values from three groups, mostly of simple oxides on GaN. A change of insulator within one group's values was 0.63 eV off, against 1.03 eV for predicting no change, but among the metal oxides alone it was hardly better than predicting no change. Barriers for electrons failed the same check (1.6 eV off, no better than no change), and oxynitrides, the interface's own dipole and the other properties are unchecked.", "properties": {"barrier for holes": {"bar": "missed, with an error in a change of 0.63 eV, where 0.5 was allowed and predicting no change gives 1.03", "least_change_taken_as_resolved": "0.65 eV"}}, "failed": {"barrier for electrons": "an error in a change of 1.63 eV, against a bar of 0.50 and 1.60 for predicting no change"}}, "caveats": ["The hybrid's gaps of these glasses can miss those of real films by about 2 eV either way. Silica's is 9.9 eV against a measured 8.9 (Afanas'ev and Stesmans, 2000), and MgO's barriers on GaN are 2.3 eV for holes and 0.1 for electrons, against a measured 1.2 and 2.8 (Supardan and colleagues, 2019)."], "caution": "Some of these results are doubtful; see the notes after them.", "quench_ps": 13.8, "barriers_ev": {"electrons": 1.162, "holes": 2.539}, "r2scan_gap_at_one_k_point_ev": 1.966, "largest_force_left_ev_angstrom": 0.088, "structure_from_learned_potential": {"lattice_angstrom": [[9.228, 5.328, 0.0], [-9.228, 5.328, 0.0], [0.0, 0.0, 45.513]], "sites_fractional": [["Si", 0.9998, 0.5041, 0.6024], ["Si", 0.1673, 0.8329, 0.6042], ["Si", 0.0024, 0.0028, 0.6034], ["Si", 0.1683, 0.3386, 0.604], ["Si", 0.3425, 0.6736, 0.6035], ["Si", 0.3394, 0.169, 0.6032], ["Si", 0.501, 0.4966, 0.6016], ["Si", 0.6691, 0.8333, 0.602], ["Si", 0.5048, 0.0051, 0.6016], ["Si", 0.6724, 0.3322, 0.5997], ["Si", 0.8343, 0.6684, 0.6026], ["Si", 0.8366, 0.1696, 0.6032], ["C", 0.1715, 0.6683, 0.5899], ["C", 0.3334, 0.0003, 0.5894], ["C", 0.171, 0.1709, 0.5901], ["C", 0.3366, 0.5032, 0.5894], ["C", 0.5044, 0.8367, 0.5882], ["C", 0.5034, 0.3327, 0.5877], ["C", 0.6671, 0.6658, 0.5886], ["C", 0.8351, 0.0017, 0.5892], ["C", 0.6716, 0.1671, 0.5869], ["C", 0.8357, 0.5041, 0.5877], ["C", 0.0019, 0.8346, 0.5892], ["C", 0.0015, 0.3365, 0.5889], ["Si", 0.1678, 0.6669, 0.5475], ["Si", 0.3327, 1.0, 0.5474], ["Si", 0.1674, 0.1674, 0.5478], ["Si", 0.3335, 0.5006, 0.5473], ["Si", 0.5007, 0.8338, 0.5469], ["Si", 0.5001, 0.3329, 0.5465], ["Si", 0.6667, 0.6664, 0.5469], ["Si", 0.8334, 0.0004, 0.5473], ["Si", 0.6678, 0.1664, 0.5463], ["Si", 0.834, 0.5011, 0.5465], ["Si", 0.0005, 0.8336, 0.5474], ["Si", 0.0, 0.3338, 0.5473], ["C", 0.1667, 0.5, 0.5331], ["C", 0.3333, 0.8333, 0.5331], ["C", 0.1667, 1.0, 0.5331], ["C", 0.3333, 0.3333, 0.5331], ["C", 0.5, 0.6667, 0.5331], ["C", 0.5, 0.1667, 0.5331], ["C", 0.6667, 0.5, 0.5331], ["C", 0.8333, 0.8333, 0.5331], ["C", 0.6667, 1.0, 0.5331], ["C", 0.8333, 0.3333, 0.5331], ["C", 0.0, 0.6667, 0.5331], ["C", 0.0, 0.1667, 0.5331], ["Si", 0.1667, 0.5, 0.4915], ["Si", 0.3333, 0.8333, 0.4915], ["Si", 0.1667, 1.0, 0.4915], ["Si", 0.3333, 0.3333, 0.4915], ["Si", 0.5, 0.6667, 0.4915], ["Si", 0.5, 0.1667, 0.4915], ["Si", 0.6667, 0.5, 0.4915], ["Si", 0.8333, 0.8333, 0.4915], ["Si", 0.6667, 1.0, 0.4915], ["Si", 0.8333, 0.3333, 0.4915], ["Si", 0.0, 0.6667, 0.4915], ["Si", 0.0, 0.1667, 0.4915], ["C", 0.1667, 0.6667, 0.4776], ["C", 0.3333, 0.0, 0.4776], ["C", 0.1667, 0.1667, 0.4776], ["C", 0.3333, 0.5, 0.4776], ["C", 0.5, 0.8333, 0.4776], ["C", 0.5, 0.3333, 0.4776], ["C", 0.6667, 0.6667, 0.4776], ["C", 0.8333, 0.0, 0.4776], ["C", 0.6667, 0.1667, 0.4776], ["C", 0.8333, 0.5, 0.4776], ["C", 0.0, 0.8333, 0.4776], ["C", 0.0, 0.3333, 0.4776], ["Si", 0.1667, 0.6667, 0.4361], ["Si", 0.3333, 0.0, 0.4361], ["Si", 0.1667, 0.1667, 0.4361], ["Si", 0.3333, 0.5, 0.4361], ["Si", 0.5, 0.8333, 0.4361], ["Si", 0.5, 0.3333, 0.4361], ["Si", 0.6667, 0.6667, 0.4361], ["Si", 0.8333, 0.0, 0.4361], ["Si", 0.6667, 0.1667, 0.4361], ["Si", 0.8333, 0.5, 0.4361], ["Si", 0.0, 0.8333, 0.4361], ["Si", 0.0, 0.3333, 0.4361], ["C", 1.0, 0.5, 0.4224], ["C", 0.1667, 0.8333, 0.4224], ["C", 0.0, 0.0, 0.4224], ["C", 0.1667, 0.3333, 0.4224], ["C", 0.3333, 0.6667, 0.4224], ["C", 0.3333, 0.1667, 0.4224], ["C", 0.5, 0.5, 0.4224], ["C", 0.6667, 0.8333, 0.4224], ["C", 0.5, 1.0, 0.4224], ["C", 0.6667, 0.3333, 0.4224], ["C", 0.8333, 0.6667, 0.4224], ["C", 0.8333, 0.1667, 0.4224], ["Si", 1.0, 0.5, 0.3808], ["Si", 0.1667, 0.8333, 0.3808], ["Si", 0.0, 0.0, 0.3808], ["Si", 0.1667, 0.3333, 0.3808], ["Si", 0.3333, 0.6667, 0.3808], ["Si", 0.3333, 0.1667, 0.3808], ["Si", 0.5, 0.5, 0.3808], ["Si", 0.6667, 0.8333, 0.3808], ["Si", 0.5, 1.0, 0.3808], ["Si", 0.6667, 0.3333, 0.3808], ["Si", 0.8333, 0.6667, 0.3808], ["Si", 0.8333, 0.1667, 0.3808], ["C", 0.1667, 0.6667, 0.367], ["C", 0.3333, 0.0, 0.367], ["C", 0.1667, 0.1667, 0.367], ["C", 0.3333, 0.5, 0.367], ["C", 0.5, 0.8333, 0.367], ["C", 0.5, 0.3333, 0.367], ["C", 0.6667, 0.6667, 0.367], ["C", 0.8333, 0.0, 0.367], ["C", 0.6667, 0.1667, 0.367], ["C", 0.8333, 0.5, 0.367], ["C", 0.0, 0.8333, 0.367], ["C", 0.0, 0.3333, 0.367], ["H", 0.1667, 0.6667, 0.3435], ["H", 0.3333, 0.0, 0.3435], ["H", 0.1667, 0.1667, 0.3435], ["H", 0.3333, 0.5, 0.3435], ["H", 0.5, 0.8333, 0.3435], ["H", 0.5, 0.3333, 0.3435], ["H", 0.6667, 0.6667, 0.3435], ["H", 0.8333, 0.0, 0.3435], ["H", 0.6667, 0.1667, 0.3435], ["H", 0.8333, 0.5, 0.3435], ["H", 0.0, 0.8333, 0.3435], ["H", 0.0, 0.3333, 0.3435], ["Si", 0.0032, 0.5067, 0.0015], ["Si", 0.1675, 0.8351, 0.0016], ["Si", 0.0033, 0.0062, 0.9999], ["Si", 0.1694, 0.3384, 0.0004], ["Si", 0.3339, 0.6702, 0.0014], ["Si", 0.3327, 0.1671, 0.9989], ["Si", 0.4991, 0.503, 0.9998], ["Si", 0.6679, 0.8399, 0.0001], ["Si", 0.5029, 0.0063, 0.9995], ["Si", 0.6667, 0.338, 0.9992], ["Si", 0.8281, 0.6709, 0.999], ["Si", 0.8361, 0.1748, 0.9997], ["C", 0.1674, 0.6701, 0.0153], ["C", 0.3343, 0.002, 0.0136], ["C", 0.1689, 0.17, 0.0137], ["C", 0.3344, 0.5042, 0.0141], ["C", 0.5009, 0.8384, 0.0135], ["C", 0.4993, 0.3344, 0.0131], ["C", 0.6652, 0.6714, 0.014], ["C", 0.8364, 0.0065, 0.0134], ["C", 0.6684, 0.1723, 0.0135], ["C", 0.8337, 0.5049, 0.0127], ["C", 0.9994, 0.8362, 0.0129], ["C", 0.0015, 0.3391, 0.014], ["Si", 0.1667, 0.667, 0.0562], ["Si", 0.3338, 0.0006, 0.0553], ["Si", 0.1673, 0.1671, 0.0552], ["Si", 0.3337, 0.5007, 0.0554], ["Si", 0.5003, 0.8342, 0.0553], ["Si", 0.4997, 0.3331, 0.0549], ["Si", 0.6663, 0.6675, 0.0552], ["Si", 0.834, 0.0012, 0.0551], ["Si", 0.6669, 0.1677, 0.0551], ["Si", 0.833, 0.5007, 0.055], ["Si", 0.9995, 0.8338, 0.0551], ["Si", 0.0001, 0.3341, 0.0555], ["C", 0.1667, 0.5, 0.069], ["C", 0.3333, 0.8333, 0.069], ["C", 0.1667, 1.0, 0.069], ["C", 0.3333, 0.3333, 0.069], ["C", 0.5, 0.6667, 0.069], ["C", 0.5, 0.1667, 0.069], ["C", 0.6667, 0.5, 0.069], ["C", 0.8333, 0.8333, 0.069], ["C", 0.6667, 1.0, 0.069], ["C", 0.8333, 0.3333, 0.069], ["C", 0.0, 0.6667, 0.069], ["C", 0.0, 0.1667, 0.069], ["Si", 0.1667, 0.5, 0.1106], ["Si", 0.3333, 0.8333, 0.1106], ["Si", 0.1667, 1.0, 0.1106], ["Si", 0.3333, 0.3333, 0.1106], ["Si", 0.5, 0.6667, 0.1106], ["Si", 0.5, 0.1667, 0.1106], ["Si", 0.6667, 0.5, 0.1106], ["Si", 0.8333, 0.8333, 0.1106], ["Si", 0.6667, 1.0, 0.1106], ["Si", 0.8333, 0.3333, 0.1106], ["Si", 0.0, 0.6667, 0.1106], ["Si", 0.0, 0.1667, 0.1106], ["C", 0.1667, 0.6667, 0.1245], ["C", 0.3333, 0.0, 0.1245], ["C", 0.1667, 0.1667, 0.1245], ["C", 0.3333, 0.5, 0.1245], ["C", 0.5, 0.8333, 0.1245], ["C", 0.5, 0.3333, 0.1245], ["C", 0.6667, 0.6667, 0.1245], ["C", 0.8333, 0.0, 0.1245], ["C", 0.6667, 0.1667, 0.1245], ["C", 0.8333, 0.5, 0.1245], ["C", 0.0, 0.8333, 0.1245], ["C", 0.0, 0.3333, 0.1245], ["Si", 0.1667, 0.6667, 0.166], ["Si", 0.3333, 0.0, 0.166], ["Si", 0.1667, 0.1667, 0.166], ["Si", 0.3333, 0.5, 0.166], ["Si", 0.5, 0.8333, 0.166], ["Si", 0.5, 0.3333, 0.166], ["Si", 0.6667, 0.6667, 0.166], ["Si", 0.8333, 0.0, 0.166], ["Si", 0.6667, 0.1667, 0.166], ["Si", 0.8333, 0.5, 0.166], ["Si", 0.0, 0.8333, 0.166], ["Si", 0.0, 0.3333, 0.166], ["C", 1.0, 0.5, 0.1797], ["C", 0.1667, 0.8333, 0.1797], ["C", 0.0, 0.0, 0.1797], ["C", 0.1667, 0.3333, 0.1797], ["C", 0.3333, 0.6667, 0.1797], ["C", 0.3333, 0.1667, 0.1797], ["C", 0.5, 0.5, 0.1797], ["C", 0.6667, 0.8333, 0.1797], ["C", 0.5, 1.0, 0.1797], ["C", 0.6667, 0.3333, 0.1797], ["C", 0.8333, 0.6667, 0.1797], ["C", 0.8333, 0.1667, 0.1797], ["Si", 1.0, 0.5, 0.2213], ["Si", 0.1667, 0.8333, 0.2213], ["Si", 0.0, 0.0, 0.2213], ["Si", 0.1667, 0.3333, 0.2213], ["Si", 0.3333, 0.6667, 0.2213], ["Si", 0.3333, 0.1667, 0.2213], ["Si", 0.5, 0.5, 0.2213], ["Si", 0.6667, 0.8333, 0.2213], ["Si", 0.5, 1.0, 0.2213], ["Si", 0.6667, 0.3333, 0.2213], ["Si", 0.8333, 0.6667, 0.2213], ["Si", 0.8333, 0.1667, 0.2213], ["C", 0.1667, 0.6667, 0.2351], ["C", 0.3333, 0.0, 0.2351], ["C", 0.1667, 0.1667, 0.2351], ["C", 0.3333, 0.5, 0.2351], ["C", 0.5, 0.8333, 0.2351], ["C", 0.5, 0.3333, 0.2351], ["C", 0.6667, 0.6667, 0.2351], ["C", 0.8333, 0.0, 0.2351], ["C", 0.6667, 0.1667, 0.2351], ["C", 0.8333, 0.5, 0.2351], ["C", 0.0, 0.8333, 0.2351], ["C", 0.0, 0.3333, 0.2351], ["H", 0.1667, 0.6667, 0.2587], ["H", 0.3333, 0.0, 0.2587], ["H", 0.1667, 0.1667, 0.2587], ["H", 0.3333, 0.5, 0.2587], ["H", 0.5, 0.8333, 0.2587], ["H", 0.5, 0.3333, 0.2587], ["H", 0.6667, 0.6667, 0.2587], ["H", 0.8333, 0.0, 0.2587], ["H", 0.6667, 0.1667, 0.2587], ["H", 0.8333, 0.5, 0.2587], ["H", 0.0, 0.8333, 0.2587], ["H", 0.0, 0.3333, 0.2587], ["O", 0.5194, 0.0212, 0.6366], ["Si", 0.4453, 0.3375, 0.6596], ["O", 0.2684, 0.3165, 0.797], ["O", 0.8083, 0.5106, 0.9093], ["O", 0.3154, 0.2968, 0.684], ["O", 0.5002, 0.6844, 0.8557], ["O", 0.5981, 0.5711, 0.7886], ["O", 0.5784, 0.3609, 0.6805], ["O", 0.1682, 0.5367, 0.6902], ["O", 0.2881, 0.8374, 0.8497], ["O", 0.8723, 0.7477, 0.7467], ["O", 0.7702, 0.8541, 0.865], ["O", 0.6581, 0.6971, 0.9096], ["Sc", 0.6631, 0.0093, 0.9356], ["O", 0.693, 0.5588, 0.8583], ["Si", 0.9497, 0.4955, 0.8364], ["O", 0.4783, 0.8855, 0.7895], ["O", 0.6616, 0.8137, 0.6385], ["Sc", 0.1648, 0.9782, 0.9324], ["O", 0.4944, 0.6374, 0.6849], ["O", 0.4997, 0.4997, 0.9647], ["Si", 0.1755, 0.6746, 0.9502], ["O", 0.5246, 0.3394, 0.909], ["O", 0.6839, 0.3254, 0.6352], ["Sc", 0.3131, 0.7295, 0.816], ["Sc", 0.1353, 0.3972, 0.7919], ["Sc", 0.3158, 0.4777, 0.6989], ["O", 0.3424, 0.0015, 0.9119], ["O", 0.8271, 0.6642, 0.6391], ["O", 0.8435, 0.0332, 0.9165], ["O", 0.1295, 0.0356, 0.8111], ["Sc", 0.8851, 0.7295, 0.8765], ["Sc", 0.6636, 0.6828, 0.8279], ["O", 0.6214, 0.1158, 0.7109], ["Sc", 0.4264, 0.2866, 0.7638], ["O", 0.1042, 0.9322, 0.6897], ["O", 0.8376, 0.3467, 0.6886], ["Si", 0.9644, 0.6803, 0.7282], ["O", 0.9681, 0.1745, 0.8009], ["Sc", 0.1667, 0.7642, 0.6802], ["O", 0.164, 0.3347, 0.9653], ["Sc", 0.9227, 0.9889, 0.8269], ["O", 0.8084, 0.6737, 0.9635], ["Sc", 0.0343, 0.2013, 0.9363], ["O", 0.3264, 0.0944, 0.7424], ["O", 0.1628, 0.354, 0.6394], ["Si", 0.9103, 0.1503, 0.7674], ["Sc", 0.6743, 0.388, 0.8772], ["O", 0.1372, 0.7703, 0.731], ["Sc", 0.4746, 0.6177, 0.7616], ["O", 0.3124, 0.5899, 0.7854], ["Sc", 0.4938, 0.1759, 0.9341], ["O", 0.3126, 0.6738, 0.9656], ["O", 0.0232, 0.531, 0.964], ["Sc", 0.7878, 0.4864, 0.6649], ["O", 0.0703, 0.946, 0.8648], ["O", 0.6709, 0.3459, 0.9625], ["O", 0.1015, 0.5035, 0.8258], ["O", 0.5705, 0.9029, 0.6803], ["Sc", 0.023, 0.3818, 0.6636], ["O", 0.666, 0.8259, 0.7548], ["O", 0.9954, 0.6465, 0.8543], ["O", 0.3655, 0.1878, 0.6396], ["Si", 0.6122, 0.773, 0.8822], ["Sc", 0.3048, 0.8978, 0.758], ["O", 0.3585, 0.9497, 0.6911], ["Sc", 0.3406, 0.838, 0.8901], ["O", 0.1882, 0.6865, 0.9159], ["O", 0.9337, 0.0271, 0.7511], ["O", 0.4178, 0.1973, 0.8036], ["O", 0.9841, 0.5095, 0.6388], ["Sc", 0.8658, 0.199, 0.8821], ["O", 0.4928, 0.4759, 0.6379], ["O", 0.8416, 0.1885, 0.9635], ["Si", 0.4969, 0.9476, 0.7063], ["O", 0.9289, 0.6597, 0.6929], ["Sc", 0.6693, 0.1574, 0.663], ["O", 0.9884, 0.3318, 0.9119], ["O", 0.8967, 0.5251, 0.744], ["O", 0.6893, 0.193, 0.9115], ["O", 0.5502, 0.8703, 0.8988], ["Si", 0.6402, 0.9282, 0.781], ["Sc", 0.8517, 0.3792, 0.9337], ["Si", 0.8224, 0.8688, 0.7367], ["O", 0.992, 0.9991, 0.6386], ["O", 0.1933, 0.7938, 0.7938], ["Sc", 0.6347, 0.5181, 0.9341], ["O", 0.8415, 0.1821, 0.6397], ["Sc", 0.8315, 0.8492, 0.9369], ["O", 0.2785, 0.2162, 0.853], ["Si", 0.2757, 0.1925, 0.8167], ["O", 0.3266, 0.144, 0.963], ["O", 0.0054, 0.1495, 0.8616], ["Si", 0.1339, 0.1171, 0.873], ["Si", 0.5219, 0.7568, 0.6604], ["O", 0.8085, 0.8677, 0.7024], ["O", 0.9807, 0.3098, 0.7534], ["O", 0.846, 0.3544, 0.8583], ["Sc", 0.7649, 0.5315, 0.7769], ["O", 0.1672, 0.8167, 0.9647], ["O", 0.7158, 0.901, 0.8092], ["Sc", 0.777, 0.3047, 0.7323], ["O", 0.161, 0.8204, 0.6398], ["O", 0.3744, 0.6978, 0.6399], ["Sc", 0.2851, 0.0919, 0.6987], ["O", 0.3809, 0.4419, 0.7391], ["O", 0.8501, 0.4799, 0.8085], ["Sc", 0.9164, 0.8492, 0.6681], ["O", 0.1569, 0.1439, 0.9083], ["O", 0.7341, 0.0922, 0.7674], ["O", 0.0094, 0.0083, 0.9632], ["O", 0.8858, 0.7814, 0.8217], ["O", 0.9789, 0.8265, 0.9158], ["O", 0.6338, 0.3455, 0.756], ["Sc", 0.1072, 0.8432, 0.8278], ["O", 0.4348, 0.8433, 0.7342], ["O", 0.5169, 0.0224, 0.9635], ["O", 0.6763, 0.861, 0.9642]]}, "structure_after_r2scan": {"lattice_angstrom": [[9.228, 5.328, 0.0], [-9.228, 5.328, 0.0], [0.0, 0.0, 45.513]], "sites_fractional": [["Si", 0.9985, 0.503, 0.6024], ["Si", 0.1661, 0.8335, 0.603], ["Si", 0.9986, 0.0014, 0.6027], ["Si", 0.1658, 0.3361, 0.6032], ["Si", 0.3383, 0.6705, 0.6031], ["Si", 0.3376, 0.1687, 0.6022], ["Si", 0.4994, 0.4957, 0.6009], ["Si", 0.6639, 0.8324, 0.6028], ["Si", 0.5024, 0.003, 0.6017], ["Si", 0.6698, 0.3323, 0.5987], ["Si", 0.8327, 0.6684, 0.6018], ["Si", 0.8332, 0.1685, 0.603], ["C", 0.169, 0.6673, 0.5896], ["C", 0.3329, 0.0002, 0.589], ["C", 0.1684, 0.1686, 0.5897], ["C", 0.3345, 0.5017, 0.589], ["C", 0.501, 0.835, 0.5883], ["C", 0.5015, 0.3325, 0.5869], ["C", 0.6652, 0.6668, 0.5888], ["C", 0.8309, 1.0, 0.5892], ["C", 0.6686, 0.166, 0.5868], ["C", 0.8348, 0.5039, 0.5875], ["C", 0.0002, 0.8346, 0.5886], ["C", 0.999, 0.3352, 0.5887], ["Si", 0.1673, 0.6665, 0.5474], ["Si", 0.3329, 1.0, 0.5472], ["Si", 0.167, 0.1669, 0.5475], ["Si", 0.3332, 0.5004, 0.5472], ["Si", 0.5004, 0.8336, 0.547], ["Si", 0.4998, 0.3328, 0.5462], ["Si", 0.6664, 0.6669, 0.547], ["Si", 0.8322, 0.9999, 0.5473], ["Si", 0.6673, 0.166, 0.5463], ["Si", 0.8341, 0.501, 0.5464], ["Si", 0.0001, 0.8335, 0.5471], ["Si", 0.9994, 0.3335, 0.5472], ["C", 0.1667, 0.5, 0.5331], ["C", 0.3333, 0.8333, 0.5331], ["C", 0.1667, 1.0, 0.5331], ["C", 0.3333, 0.3333, 0.5331], ["C", 0.5, 0.6667, 0.5331], ["C", 0.5, 0.1667, 0.5331], ["C", 0.6667, 0.5, 0.5331], ["C", 0.8333, 0.8333, 0.5331], ["C", 0.6667, 1.0, 0.5331], ["C", 0.8333, 0.3333, 0.5331], ["C", 0.0, 0.6667, 0.5331], ["C", 0.0, 0.1667, 0.5331], ["Si", 0.1667, 0.5, 0.4915], ["Si", 0.3333, 0.8333, 0.4915], ["Si", 0.1667, 1.0, 0.4915], ["Si", 0.3333, 0.3333, 0.4915], ["Si", 0.5, 0.6667, 0.4915], ["Si", 0.5, 0.1667, 0.4915], ["Si", 0.6667, 0.5, 0.4915], ["Si", 0.8333, 0.8333, 0.4915], ["Si", 0.6667, 1.0, 0.4915], ["Si", 0.8333, 0.3333, 0.4915], ["Si", 0.0, 0.6667, 0.4915], ["Si", 0.0, 0.1667, 0.4915], ["C", 0.1667, 0.6667, 0.4776], ["C", 0.3333, 0.0, 0.4776], ["C", 0.1667, 0.1667, 0.4776], ["C", 0.3333, 0.5, 0.4776], ["C", 0.5, 0.8333, 0.4776], ["C", 0.5, 0.3333, 0.4776], ["C", 0.6667, 0.6667, 0.4776], ["C", 0.8333, 0.0, 0.4776], ["C", 0.6667, 0.1667, 0.4776], ["C", 0.8333, 0.5, 0.4776], ["C", 0.0, 0.8333, 0.4776], ["C", 0.0, 0.3333, 0.4776], ["Si", 0.1667, 0.6667, 0.4361], ["Si", 0.3333, 0.0, 0.4361], ["Si", 0.1667, 0.1667, 0.4361], ["Si", 0.3333, 0.5, 0.4361], ["Si", 0.5, 0.8333, 0.4361], ["Si", 0.5, 0.3333, 0.4361], ["Si", 0.6667, 0.6667, 0.4361], ["Si", 0.8333, 0.0, 0.4361], ["Si", 0.6667, 0.1667, 0.4361], ["Si", 0.8333, 0.5, 0.4361], ["Si", 0.0, 0.8333, 0.4361], ["Si", 0.0, 0.3333, 0.4361], ["C", 1.0, 0.5, 0.4224], ["C", 0.1667, 0.8333, 0.4224], ["C", 0.0, 0.0, 0.4224], ["C", 0.1667, 0.3333, 0.4224], ["C", 0.3333, 0.6667, 0.4224], ["C", 0.3333, 0.1667, 0.4224], ["C", 0.5, 0.5, 0.4224], ["C", 0.6667, 0.8333, 0.4224], ["C", 0.5, 1.0, 0.4224], ["C", 0.6667, 0.3333, 0.4224], ["C", 0.8333, 0.6667, 0.4224], ["C", 0.8333, 0.1667, 0.4224], ["Si", 1.0, 0.5, 0.3808], ["Si", 0.1667, 0.8333, 0.3808], ["Si", 0.0, 0.0, 0.3808], ["Si", 0.1667, 0.3333, 0.3808], ["Si", 0.3333, 0.6667, 0.3808], ["Si", 0.3333, 0.1667, 0.3808], ["Si", 0.5, 0.5, 0.3808], ["Si", 0.6667, 0.8333, 0.3808], ["Si", 0.5, 1.0, 0.3808], ["Si", 0.6667, 0.3333, 0.3808], ["Si", 0.8333, 0.6667, 0.3808], ["Si", 0.8333, 0.1667, 0.3808], ["C", 0.1667, 0.6667, 0.367], ["C", 0.3333, 0.0, 0.367], ["C", 0.1667, 0.1667, 0.367], ["C", 0.3333, 0.5, 0.367], ["C", 0.5, 0.8333, 0.367], ["C", 0.5, 0.3333, 0.367], ["C", 0.6667, 0.6667, 0.367], ["C", 0.8333, 0.0, 0.367], ["C", 0.6667, 0.1667, 0.367], ["C", 0.8333, 0.5, 0.367], ["C", 0.0, 0.8333, 0.367], ["C", 0.0, 0.3333, 0.367], ["H", 0.1667, 0.6667, 0.3435], ["H", 0.3333, 0.0, 0.3435], ["H", 0.1667, 0.1667, 0.3435], ["H", 0.3333, 0.5, 0.3435], ["H", 0.5, 0.8333, 0.3435], ["H", 0.5, 0.3333, 0.3435], ["H", 0.6667, 0.6667, 0.3435], ["H", 0.8333, 0.0, 0.3435], ["H", 0.6667, 0.1667, 0.3435], ["H", 0.8333, 0.5, 0.3435], ["H", 0.0, 0.8333, 0.3435], ["H", 0.0, 0.3333, 0.3435], ["Si", 0.0013, 0.5009, 0.0017], ["Si", 0.1659, 0.8294, 0.0017], ["Si", 0.0019, 0.0005, 0.9999], ["Si", 0.1674, 0.3331, 0.9999], ["Si", 0.3325, 0.665, 0.0014], ["Si", 0.3306, 0.1612, 0.9988], ["Si", 0.497, 0.4979, 0.9998], ["Si", 0.6661, 0.8336, 0.0003], ["Si", 0.5012, 0.9998, 0.9999], ["Si", 0.665, 0.3319, 0.9994], ["Si", 0.8266, 0.6642, 0.9995], ["Si", 0.8344, 0.1686, 0.9996], ["C", 0.166, 0.6652, 0.0153], ["C", 0.3329, 0.997, 0.0136], ["C", 0.1675, 0.1656, 0.0135], ["C", 0.3324, 0.4993, 0.014], ["C", 0.4995, 0.8329, 0.0136], ["C", 0.4977, 0.3296, 0.013], ["C", 0.6638, 0.6662, 0.0142], ["C", 0.835, 0.0014, 0.0133], ["C", 0.6671, 0.167, 0.0135], ["C", 0.8323, 0.4994, 0.013], ["C", 0.9984, 0.8313, 0.0129], ["C", 0.0, 0.3339, 0.0138], ["Si", 0.1665, 0.6662, 0.0562], ["Si", 0.3335, 0.9997, 0.0553], ["Si", 0.1671, 0.1665, 0.0551], ["Si", 0.3333, 0.4998, 0.0553], ["Si", 0.5, 0.8332, 0.0553], ["Si", 0.4992, 0.3321, 0.0548], ["Si", 0.6659, 0.6666, 0.0553], ["Si", 0.8339, 0.0005, 0.0551], ["Si", 0.6668, 0.1668, 0.0551], ["Si", 0.8327, 0.4996, 0.0551], ["Si", 0.9994, 0.833, 0.0551], ["Si", 0.9998, 0.3332, 0.0553], ["C", 0.1667, 0.5, 0.069], ["C", 0.3333, 0.8333, 0.069], ["C", 0.1667, 1.0, 0.069], ["C", 0.3333, 0.3333, 0.069], ["C", 0.5, 0.6667, 0.069], ["C", 0.5, 0.1667, 0.069], ["C", 0.6667, 0.5, 0.069], ["C", 0.8333, 0.8333, 0.069], ["C", 0.6667, 1.0, 0.069], ["C", 0.8333, 0.3333, 0.069], ["C", 0.0, 0.6667, 0.069], ["C", 0.0, 0.1667, 0.069], ["Si", 0.1667, 0.5, 0.1106], ["Si", 0.3333, 0.8333, 0.1106], ["Si", 0.1667, 1.0, 0.1106], ["Si", 0.3333, 0.3333, 0.1106], ["Si", 0.5, 0.6667, 0.1106], ["Si", 0.5, 0.1667, 0.1106], ["Si", 0.6667, 0.5, 0.1106], ["Si", 0.8333, 0.8333, 0.1106], ["Si", 0.6667, 1.0, 0.1106], ["Si", 0.8333, 0.3333, 0.1106], ["Si", 0.0, 0.6667, 0.1106], ["Si", 0.0, 0.1667, 0.1106], ["C", 0.1667, 0.6667, 0.1245], ["C", 0.3333, 0.0, 0.1245], ["C", 0.1667, 0.1667, 0.1245], ["C", 0.3333, 0.5, 0.1245], ["C", 0.5, 0.8333, 0.1245], ["C", 0.5, 0.3333, 0.1245], ["C", 0.6667, 0.6667, 0.1245], ["C", 0.8333, 0.0, 0.1245], ["C", 0.6667, 0.1667, 0.1245], ["C", 0.8333, 0.5, 0.1245], ["C", 0.0, 0.8333, 0.1245], ["C", 0.0, 0.3333, 0.1245], ["Si", 0.1667, 0.6667, 0.166], ["Si", 0.3333, 0.0, 0.166], ["Si", 0.1667, 0.1667, 0.166], ["Si", 0.3333, 0.5, 0.166], ["Si", 0.5, 0.8333, 0.166], ["Si", 0.5, 0.3333, 0.166], ["Si", 0.6667, 0.6667, 0.166], ["Si", 0.8333, 0.0, 0.166], ["Si", 0.6667, 0.1667, 0.166], ["Si", 0.8333, 0.5, 0.166], ["Si", 0.0, 0.8333, 0.166], ["Si", 0.0, 0.3333, 0.166], ["C", 1.0, 0.5, 0.1797], ["C", 0.1667, 0.8333, 0.1797], ["C", 0.0, 0.0, 0.1797], ["C", 0.1667, 0.3333, 0.1797], ["C", 0.3333, 0.6667, 0.1797], ["C", 0.3333, 0.1667, 0.1797], ["C", 0.5, 0.5, 0.1797], ["C", 0.6667, 0.8333, 0.1797], ["C", 0.5, 1.0, 0.1797], ["C", 0.6667, 0.3333, 0.1797], ["C", 0.8333, 0.6667, 0.1797], ["C", 0.8333, 0.1667, 0.1797], ["Si", 1.0, 0.5, 0.2213], ["Si", 0.1667, 0.8333, 0.2213], ["Si", 0.0, 0.0, 0.2213], ["Si", 0.1667, 0.3333, 0.2213], ["Si", 0.3333, 0.6667, 0.2213], ["Si", 0.3333, 0.1667, 0.2213], ["Si", 0.5, 0.5, 0.2213], ["Si", 0.6667, 0.8333, 0.2213], ["Si", 0.5, 1.0, 0.2213], ["Si", 0.6667, 0.3333, 0.2213], ["Si", 0.8333, 0.6667, 0.2213], ["Si", 0.8333, 0.1667, 0.2213], ["C", 0.1667, 0.6667, 0.2351], ["C", 0.3333, 0.0, 0.2351], ["C", 0.1667, 0.1667, 0.2351], ["C", 0.3333, 0.5, 0.2351], ["C", 0.5, 0.8333, 0.2351], ["C", 0.5, 0.3333, 0.2351], ["C", 0.6667, 0.6667, 0.2351], ["C", 0.8333, 0.0, 0.2351], ["C", 0.6667, 0.1667, 0.2351], ["C", 0.8333, 0.5, 0.2351], ["C", 0.0, 0.8333, 0.2351], ["C", 0.0, 0.3333, 0.2351], ["H", 0.1667, 0.6667, 0.2587], ["H", 0.3333, 0.0, 0.2587], ["H", 0.1667, 0.1667, 0.2587], ["H", 0.3333, 0.5, 0.2587], ["H", 0.5, 0.8333, 0.2587], ["H", 0.5, 0.3333, 0.2587], ["H", 0.6667, 0.6667, 0.2587], ["H", 0.8333, 0.0, 0.2587], ["H", 0.6667, 0.1667, 0.2587], ["H", 0.8333, 0.5, 0.2587], ["H", 0.0, 0.8333, 0.2587], ["H", 0.0, 0.3333, 0.2587], ["O", 0.5178, 0.0152, 0.6369], ["Si", 0.4484, 0.337, 0.6585], ["O", 0.2509, 0.2765, 0.7974], ["O", 0.8044, 0.4902, 0.91], ["O", 0.3162, 0.298, 0.6822], ["O", 0.4898, 0.6423, 0.8597], ["O", 0.5702, 0.519, 0.7926], ["O", 0.5788, 0.3549, 0.6797], ["O", 0.1468, 0.4773, 0.6954], ["O", 0.2676, 0.7925, 0.8495], ["O", 0.8433, 0.724, 0.7459], ["O", 0.7593, 0.8199, 0.8654], ["O", 0.6604, 0.6774, 0.9111], ["Sc", 0.6574, 0.9913, 0.936], ["O", 0.6823, 0.5201, 0.8605], ["Si", 0.9261, 0.4547, 0.8377], ["O", 0.4504, 0.7713, 0.7931], ["O", 0.6499, 0.8161, 0.6401], ["Sc", 0.1621, 0.9615, 0.9325], ["O", 0.4862, 0.6193, 0.6829], ["O", 0.495, 0.4924, 0.9646], ["Si", 0.1718, 0.6637, 0.9505], ["O", 0.5159, 0.3191, 0.9107], ["O", 0.6814, 0.328, 0.6342], ["Sc", 0.261, 0.6677, 0.8142], ["Sc", 0.0956, 0.3387, 0.7945], ["Sc", 0.3179, 0.4667, 0.7018], ["O", 0.3384, 0.9817, 0.9113], ["O", 0.827, 0.666, 0.6383], ["O", 0.8383, 0.0162, 0.9165], ["O", 0.0995, 0.9884, 0.8091], ["Sc", 0.8709, 0.6885, 0.88], ["Sc", 0.6434, 0.6372, 0.8311], ["O", 0.6245, 0.1152, 0.7092], ["Sc", 0.4258, 0.2789, 0.7648], ["O", 0.0851, 0.937, 0.6869], ["O", 0.8341, 0.3481, 0.6875], ["Si", 0.9512, 0.6744, 0.7283], ["O", 0.9332, 0.1243, 0.8015], ["Sc", 0.1538, 0.795, 0.6796], ["O", 0.16, 0.3262, 0.9647], ["Sc", 0.9006, 0.9421, 0.8276], ["O", 0.8063, 0.6604, 0.9639], ["Sc", 0.035, 0.1868, 0.9362], ["O", 0.2986, 0.1037, 0.7412], ["O", 0.1584, 0.3462, 0.6384], ["Si", 0.8584, 0.1057, 0.7697], ["Sc", 0.6623, 0.3513, 0.88], ["O", 0.1208, 0.7857, 0.7315], ["Sc", 0.4398, 0.574, 0.7697], ["O", 0.244, 0.5245, 0.7814], ["Sc", 0.4871, 0.1553, 0.9352], ["O", 0.3112, 0.6664, 0.9654], ["O", 0.0199, 0.5204, 0.964], ["Sc", 0.7928, 0.4883, 0.6637], ["O", 0.0505, 0.9092, 0.8645], ["O", 0.6677, 0.3345, 0.9626], ["O", 0.0755, 0.4557, 0.8281], ["O", 0.5151, 0.8659, 0.6854], ["Sc", 0.0179, 0.3668, 0.6632], ["O", 0.6263, 0.7752, 0.7537], ["O", 0.9769, 0.6062, 0.8555], ["O", 0.3659, 0.1879, 0.6385], ["Si", 0.6052, 0.7451, 0.884], ["Sc", 0.2715, 0.9176, 0.7614], ["O", 0.3502, 0.9719, 0.6917], ["Sc", 0.3332, 0.8135, 0.8894], ["O", 0.1801, 0.6699, 0.9161], ["O", 0.8864, 0.9938, 0.7503], ["O", 0.3759, 0.1237, 0.7983], ["O", 0.9842, 0.5058, 0.6389], ["Sc", 0.8579, 0.1694, 0.8827], ["O", 0.4971, 0.4746, 0.6369], ["O", 0.8385, 0.1776, 0.9631], ["Si", 0.4787, 0.9572, 0.7088], ["O", 0.9218, 0.6583, 0.6929], ["Sc", 0.6594, 0.1648, 0.6623], ["O", 0.9825, 0.3107, 0.9111], ["O", 0.8967, 0.5216, 0.7445], ["O", 0.6819, 0.1751, 0.9119], ["O", 0.5463, 0.8485, 0.8992], ["Si", 0.6128, 0.8666, 0.7831], ["Sc", 0.8513, 0.36, 0.9345], ["Si", 0.784, 0.8351, 0.7355], ["O", 0.9811, 0.9954, 0.6378], ["O", 0.1714, 0.7656, 0.7939], ["Sc", 0.6306, 0.4972, 0.936], ["O", 0.8326, 0.1798, 0.6396], ["Sc", 0.8292, 0.8331, 0.9381], ["O", 0.2622, 0.1668, 0.8506], ["Si", 0.2497, 0.1408, 0.8143], ["O", 0.3223, 0.1332, 0.9628], ["O", 0.994, 0.1184, 0.8606], ["Si", 0.1194, 0.0822, 0.872], ["Si", 0.5037, 0.7462, 0.6616], ["O", 0.7767, 0.8442, 0.7014], ["O", 0.926, 0.2659, 0.7563], ["O", 0.8209, 0.313, 0.8587], ["Sc", 0.7608, 0.5165, 0.7786], ["O", 0.1643, 0.8066, 0.9646], ["O", 0.7035, 0.846, 0.8088], ["Sc", 0.7773, 0.3056, 0.7306], ["O", 0.1595, 0.8257, 0.6386], ["O", 0.3628, 0.6883, 0.6395], ["Sc", 0.2645, 0.1008, 0.6985], ["O", 0.3857, 0.4251, 0.7412], ["O", 0.836, 0.4442, 0.8087], ["Sc", 0.8888, 0.8443, 0.6661], ["O", 0.1485, 0.1193, 0.907], ["O", 0.6833, 0.0344, 0.7739], ["O", 0.0068, 0.9983, 0.963], ["O", 0.8647, 0.7325, 0.8212], ["O", 0.9757, 0.8084, 0.9169], ["O", 0.6316, 0.334, 0.7564], ["Sc", 0.0832, 0.8006, 0.8292], ["O", 0.4213, 0.8928, 0.741], ["O", 0.5139, 0.0094, 0.9638], ["O", 0.6738, 0.8489, 0.9644]]}, "definitions": "The barrier for holes is the channel's valence edge less the insulator's, and that for electrons is the insulator's conduction edge less the channel's. By our own rule, the glass's valence edge passes over one filled level for every 20 anions, which in oxides usually puts it 0.2 to 0.7 eV under the highest, and with nitrogen can put it further. Its conduction edge passes over up to as many empty levels that are spread over fewer than ten atoms.", "notes_on_the_results": {"known_limit": "Against 12 measured cases on GaN and SiC, ten of this method's conduction edges were within about 0.8 eV, as often high as low. MgO's was about 3 eV too low, and that of an oxide of Al and Ti 1.5 eV too high. So a change in the barrier for electrons between insulators was no better than predicting none. "}, "run_times": ["r²SCAN and HSE06 on the channel's crystal (8 atoms): 8 s on 16 vCPUs (Intel Xeon).", "melt, quench and vibrations of the glass with PET-MAD, 6 runs (106 atoms): 912 to 1,011 s each on 4 vCPUs (Intel Xeon).", "r²SCAN relaxation of the glass in the DFT code, 6 runs (106 atoms): 208 to 504 s each on 16 vCPUs (AMD EPYC, Intel Xeon).", "levels of the glass in the DFT code, once with HSE06 and twice with dielectric-dependent PBE0, 6 runs (106 atoms): 251 to 939 s each on 16 vCPUs (AMD EPYC, Intel Xeon).", "melt and quench of the insulator on the channel with PET-MAD, 10 runs (286 atoms): 1,022 to 4,413 s each on 16 vCPUs (AMD EPYC, Intel Xeon).", "r²SCAN relaxation of the stack in the DFT code, 10 runs (382 atoms): 162 to 397 s each on 16 vCPUs (AMD EPYC, Intel Xeon)."]}